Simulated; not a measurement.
{"material": "amorphous Ga₂Sn₂O₇ on monolayer WSe₂", "family": "amorphous insulators on monolayer channels", "design": {"channel": "WSe2", "host": "Ga", "guest": "Sn", "share": 0.5, "nitrogen": 0}, "what": "one periodic stack of amorphous Ga₂Sn₂O₇ and monolayer WSe₂, with two interfaces", "formula": "Ga24Sn24W12H8O88Se24", "method": "A stack is periodic, with one perfect trigonal prismatic sheet of 12 formula units between the two faces of a film of the insulator. The film was melted and quenched alone by the learned potential PET-MAD, with every mass set to 25 u, and four hydrogens on each face, which extra anions balance (two H₂O in an oxide). Restraints kept it within 21 Å, the anions apart, and each hydrogen on an anion near its face. That potential, with D3's dispersion, laid the sheet on the film and set the stack's height. Then r²SCAN+rVV10 relaxed its atoms for up to about eight steps at Γ, and r²SCAN at one other k-point lined up the sheet and the film's middle by the potentials at their atoms. The insulator's edges are medians over 6 cells of the glass alone, which PET-MAD quenched and r²SCAN relaxed. They are from PBE0 with 1/ε∞ of exact exchange, in one snapshot of PET-MAD's zero-point and 300 K vibrations. The sheet is cut from the 2H crystal, as r²SCAN+rVV10 relaxes that. Its edges are the free sheet's in HSE06, each moved as spin–orbit coupling moves r²SCAN's. The code is our DFT code, but for the crystal, the spin–orbit shifts and the glass's ε∞, which are VASP's.", "check_against_measurements": {"summary": "This method failed its check, against 20 barriers for holes by photoemission on MoS₂ and WS₂ of one or more layers. A change of insulator was 1.31 eV off (root mean square), where 0.5 was allowed and predicting no change gives 1.28. The values were 1.0 eV off, and the worst, one each of TiO₂ and ZnO, 2.5 eV. Three changes of channel on silica were 0.95 eV off, against 0.57. Six conduction edges by internal photoemission were from 0.4 eV too low to 1.4 eV too high. These figures are from before hydrogen was tethered to the anions in the melt. The channel's gap, which the barrier for electrons subtracts, is unchecked, as are the density, the permittivity and the bonds.", "properties": {}}, "caveats": ["The barriers rest on the dipoles of the film's faces, which the potential and the assumed amount of hydrogen set, and the standard errors leave that out. The potential feels no long-range field, and nothing keeps a film unpolarised. So a stack's barriers are for the film's middle, between faces whose own can differ by 2 eV. An insulator that is grown on a sheet may meet it quite differently, and its screening of the sheet's gap isn't included.", "A stack has a gap if r²SCAN gives it over 0.3 eV at its one k-point. The others are averaged in, and the mean is unsound if they are the majority.", "By our own rule, a cell is partly crystallised if its cations' strongest Bragg peak is over half a perfect crystal's. Glassy ones have 0.15 to 0.4 of it, and some lie between.", "The hybrid's gaps of these glasses can miss those of real films by about 2 eV either way. Silica's is 9.9 eV against a measured 8.9 (Afanas'ev and Stesmans, 2000).", "The quick quench leaves defects in some films, such as molecules of water, or silicon with under four anions."], "this_stack": {"electron_barrier_ev": -1.414, "hole_barrier_ev": 3.03, "r2scan_gap_at_one_k_point_ev": 0.799}, "mean_of_all_stacks": {"electron_barrier_ev": -1.832, "hole_barrier_ev": 3.447, "percent_with_a_gap": 56.25}, "partly_crystallised": false, "strongest_bragg_peak_of_the_cations": 0.236, "closest_pair_across_without_hydrogen": {"atoms": "Se–O", "angstrom": 2.98}, "hydrogens_on_no_anion": 0, "oxygens_with_two_or_more_hydrogens": 0, "quench_ps": 15.3, "structure_from_learned_potential": {"lattice_angstrom": [[11.424, 0.0, 0.0], [-5.712, 9.894, 0.0], [0.0, 0.0, 25.437]], "sites_fractional": [["W", 0.144, 0.6581, 0.0572], ["Se", 0.8105, 0.3232, 0.9923], ["Se", 0.8089, 0.3246, 0.1219], ["W", 0.31, 0.9911, 0.056], ["Se", 0.9781, 0.6584, 0.9914], ["Se", 0.9759, 0.6574, 0.122], ["W", 0.1448, 0.1582, 0.0568], ["Se", 0.8114, 0.8257, 0.991], ["Se", 0.8098, 0.8234, 0.122], ["W", 0.3105, 0.4902, 0.0572], ["Se", 0.9778, 0.1588, 0.9923], ["Se", 0.9778, 0.1575, 0.1226], ["W", 0.477, 0.8247, 0.0572], ["Se", 0.1445, 0.4912, 0.9924], ["Se", 0.1446, 0.4917, 0.123], ["W", 0.476, 0.3243, 0.0546], ["Se", 0.1433, 0.9909, 0.9909], ["Se", 0.1442, 0.9912, 0.122], ["W", 0.6442, 0.6577, 0.0558], ["Se", 0.309, 0.3246, 0.9902], ["Se", 0.3119, 0.3243, 0.122], ["W", 0.811, 0.991, 0.0571], ["Se", 0.4762, 0.6572, 0.9918], ["Se", 0.4781, 0.6578, 0.1221], ["W", 0.6425, 0.1569, 0.0566], ["Se", 0.3106, 0.8235, 0.9913], ["Se", 0.3106, 0.8256, 0.1222], ["W", 0.8097, 0.4915, 0.0561], ["Se", 0.4773, 0.1566, 0.99], ["Se", 0.476, 0.1591, 0.1205], ["W", 0.9769, 0.8245, 0.0567], ["Se", 0.6451, 0.492, 0.9898], ["Se", 0.6408, 0.4899, 0.1197], ["W", 0.9782, 0.3249, 0.0578], ["Se", 0.644, 0.9905, 0.9919], ["Se", 0.6441, 0.9917, 0.1223], ["O", 0.3428, 0.985, 0.7904], ["Ga", 0.2137, 0.7392, 0.338], ["Sn", 0.7428, 0.2071, 0.7545], ["Sn", 0.715, 0.3438, 0.3934], ["Sn", 0.9444, 0.1201, 0.6078], ["O", 0.8171, 0.0426, 0.2892], ["Sn", 0.3816, 0.7643, 0.4566], ["O", 0.6526, 0.6175, 0.4482], ["O", 0.2407, 0.8593, 0.6017], ["O", 0.3326, 0.104, 0.3315], ["O", 0.4758, 0.1488, 0.6314], ["Sn", 0.7146, 0.9529, 0.8281], ["O", 0.5628, 0.8247, 0.7772], ["O", 0.0491, 0.5625, 0.6036], ["O", 0.1337, 0.4188, 0.4255], ["O", 0.8922, 0.3512, 0.3785], ["O", 0.6123, 0.2086, 0.3345], ["O", 0.8378, 0.0913, 0.7715], ["O", 0.7371, 0.3814, 0.5923], ["O", 0.6264, 0.057, 0.6982], ["Sn", 0.1245, 0.4808, 0.7737], ["Ga", 0.4603, 0.0585, 0.308], ["Ga", 0.5074, 0.7405, 0.6037], ["Ga", 0.9966, 0.1164, 0.742], ["O", 0.9304, 0.0346, 0.6765], ["Ga", 0.0714, 0.57, 0.5297], ["Sn", 0.2859, 0.4452, 0.6134], ["O", 0.829, 0.0781, 0.4848], ["O", 0.3437, 0.217, 0.7135], ["O", 0.3486, 0.357, 0.4766], ["Sn", 0.7957, 0.8738, 0.3194], ["O", 0.6481, 0.0946, 0.8219], ["Sn", 0.7275, 0.3225, 0.5165], ["Ga", 0.9347, 0.6636, 0.3336], ["O", 0.1627, 0.6489, 0.807], ["O", 0.4113, 0.6058, 0.4397], ["O", 0.7898, 0.9293, 0.5778], ["O", 0.1084, 0.5332, 0.6998], ["O", 0.5298, 0.8411, 0.3976], ["O", 0.3426, 0.804, 0.71], ["O", 0.0728, 0.3141, 0.6363], ["Ga", 0.8548, 0.7325, 0.7968], ["O", 0.1352, 0.9976, 0.4189], ["O", 0.9421, 0.1438, 0.3912], ["Sn", 0.8511, 0.6677, 0.4667], ["O", 0.3965, 0.8772, 0.3079], ["O", 0.0154, 0.0135, 0.3222], ["O", 0.9131, 0.3722, 0.7888], ["O", 0.1964, 0.3765, 0.5441], ["O", 0.7165, 0.2202, 0.4507], ["Sn", 0.9805, 0.8751, 0.6896], ["Sn", 0.2237, 0.2042, 0.5288], ["O", 0.3382, 0.2954, 0.5978], ["O", 0.2397, 0.6152, 0.5049], ["O", 0.5037, 0.3578, 0.2844], ["Ga", 0.2184, 0.4454, 0.3597], ["O", 0.3189, 0.519, 0.7968], ["Sn", 0.5218, 0.6524, 0.8213], ["Sn", 0.5925, 0.41, 0.8274], ["Ga", 0.2654, 0.4671, 0.4788], ["O", 0.2965, 0.6252, 0.3364], ["Ga", 0.5237, 0.8657, 0.7113], ["O", 0.8481, 0.7381, 0.2901], ["O", 0.8356, 0.044, 0.8886], ["O", 0.3934, 0.2789, 0.8104], ["O", 0.1196, 0.8277, 0.3178], ["O", 0.7887, 0.5494, 0.8114], ["Ga", 0.5254, 0.4365, 0.4603], ["O", 0.5721, 0.3765, 0.5215], ["O", 0.5312, 0.3353, 0.4044], ["O", 0.9418, 0.796, 0.6212], ["O", 0.9464, 0.7271, 0.3999], ["O", 0.0596, 0.9992, 0.7507], ["Sn", 0.1795, 0.8141, 0.7756], ["O", 0.8218, 0.3038, 0.682], ["O", 0.5026, 0.5804, 0.5814], ["O", 0.2435, 0.789, 0.4104], ["O", 0.0992, 0.7856, 0.7027], ["O", 0.0785, 0.3423, 0.3083], ["O", 0.5458, 0.5327, 0.7624], ["O", 0.9438, 0.8699, 0.4919], ["O", 0.5357, 0.9128, 0.5903], ["O", 0.6026, 0.745, 0.3027], ["O", 0.787, 0.6605, 0.5437], ["Ga", 0.9575, 0.4062, 0.3102], ["O", 0.7264, 0.5127, 0.2262], ["O", 0.2943, 0.3437, 0.3537], ["O", 0.026, 0.7973, 0.8166], ["O", 0.6853, 0.3284, 0.8675], ["O", 0.8424, 0.339, 0.2552], ["O", 0.6007, 0.2693, 0.761], ["O", 0.3617, 0.4596, 0.6847], ["O", 0.7698, 0.4834, 0.3345], ["Sn", 0.9498, 0.0124, 0.4426], ["O", 0.3185, 0.6379, 0.617], ["O", 0.5798, 0.755, 0.6727], ["Sn", 0.9341, 0.2705, 0.4455], ["O", 0.5725, 0.827, 0.497], ["O", 0.538, 0.5242, 0.8692], ["Ga", 0.9006, 0.8576, 0.5637], ["Ga", 0.6132, 0.7556, 0.4364], ["Sn", 0.399, 0.9986, 0.5659], ["O", 0.9937, 0.4906, 0.8903], ["O", 0.5323, 0.1457, 0.2406], ["Ga", 0.4359, 0.2827, 0.6522], ["Ga", 0.9885, 0.4153, 0.6496], ["O", 0.3584, 0.9041, 0.4949], ["Sn", 0.6688, 0.185, 0.6298], ["O", 0.5978, 0.4682, 0.6577], ["O", 0.596, 0.1285, 0.5459], ["Ga", 0.9799, 0.1583, 0.3202], ["O", 0.0451, 0.5897, 0.3158], ["Ga", 0.4102, 0.2873, 0.3491], ["O", 0.8063, 0.1663, 0.5875], ["Sn", 0.3324, 0.3715, 0.7544], ["O", 0.7881, 0.8617, 0.4006], ["O", 0.0652, 0.0665, 0.575], ["O", 0.7405, 0.7858, 0.8263], ["Sn", 0.6798, 0.349, 0.2713], ["Sn", 0.2046, 0.7153, 0.6527], ["Ga", 0.8606, 0.4511, 0.8436], ["Sn", 0.6396, 0.5091, 0.5811], ["O", 0.1236, 0.2971, 0.7583], ["Ga", 0.687, 0.9897, 0.5358], ["Ga", 0.4126, 0.1514, 0.7665], ["Ga", 0.4742, 0.7715, 0.3312], ["Ga", 0.1492, 0.9838, 0.3464], ["O", 0.0415, 0.7049, 0.4998], ["Ga", 0.6207, 0.624, 0.6991], ["O", 0.2744, 0.0562, 0.521], ["O", 0.0872, 0.1819, 0.4752], ["Sn", 0.1804, 0.8848, 0.4665], ["O", 0.8043, 0.7292, 0.7239], ["O", 0.5451, 0.8026, 0.8754], ["O", 0.7803, 0.4702, 0.4583], ["O", 0.9393, 0.3917, 0.5089], ["H", 0.5202, 0.4482, 0.2781], ["H", 0.7777, 0.6632, 0.2695], ["H", 0.583, 0.1075, 0.2249], ["H", 0.8123, 0.5409, 0.2095], ["H", 0.9515, 0.4251, 0.9181], ["H", 0.5708, 0.7847, 0.9095], ["H", 0.6453, 0.1572, 0.8481], ["H", 0.8866, 0.139, 0.8804]]}, "structure_after_r2scan": {"lattice_angstrom": [[11.424, 0.0, 0.0], [-5.712, 9.894, 0.0], [0.0, 0.0, 25.437]], "sites_fractional": [["W", 0.1155, 0.6994, 0.0616], ["Se", 0.7818, 0.3657, 0.9959], ["Se", 0.7804, 0.364, 0.126], ["W", 0.2814, 0.0323, 0.0606], ["Se", 0.9488, 0.6987, 0.9955], ["Se", 0.9479, 0.6989, 0.1268], ["W", 0.1149, 0.199, 0.061], ["Se", 0.7819, 0.8656, 0.9952], ["Se", 0.7817, 0.8655, 0.1269], ["W", 0.2818, 0.5317, 0.0618], ["Se", 0.9486, 0.1998, 0.9956], ["Se", 0.9486, 0.1987, 0.1272], ["W", 0.4479, 0.8659, 0.061], ["Se", 0.1172, 0.5337, 0.9967], ["Se", 0.1153, 0.5324, 0.1277], ["W", 0.448, 0.366, 0.06], ["Se", 0.1142, 0.0321, 0.9952], ["Se", 0.115, 0.0322, 0.1265], ["W", 0.6154, 0.6992, 0.0608], ["Se", 0.2807, 0.3659, 0.995], ["Se", 0.2822, 0.3648, 0.1268], ["W", 0.7824, 0.0323, 0.061], ["Se", 0.4476, 0.6983, 0.9961], ["Se", 0.4491, 0.6996, 0.1269], ["W", 0.6137, 0.1981, 0.0604], ["Se", 0.2811, 0.865, 0.9952], ["Se", 0.2822, 0.867, 0.1269], ["W", 0.781, 0.5323, 0.061], ["Se", 0.4477, 0.1987, 0.9944], ["Se", 0.4477, 0.2, 0.1258], ["W", 0.948, 0.8654, 0.061], ["Se", 0.6159, 0.533, 0.9948], ["Se", 0.6129, 0.532, 0.1259], ["W", 0.9493, 0.3659, 0.0616], ["Se", 0.6153, 0.0317, 0.995], ["Se", 0.6152, 0.0324, 0.1262], ["O", 0.3439, 0.9777, 0.79], ["Ga", 0.2229, 0.7283, 0.3371], ["Sn", 0.7488, 0.1941, 0.7514], ["Sn", 0.7235, 0.3341, 0.3917], ["Sn", 0.955, 0.1102, 0.6068], ["O", 0.8272, 0.0319, 0.2892], ["Sn", 0.3915, 0.7529, 0.4558], ["O", 0.6622, 0.608, 0.4472], ["O", 0.2503, 0.8456, 0.5988], ["O", 0.3424, 0.0941, 0.3313], ["O", 0.4855, 0.1371, 0.6301], ["Sn", 0.7203, 0.9437, 0.8277], ["O", 0.5713, 0.817, 0.7741], ["O", 0.0585, 0.552, 0.6025], ["O", 0.1409, 0.4073, 0.4256], ["O", 0.9006, 0.3414, 0.3775], ["O", 0.6208, 0.1997, 0.3329], ["O", 0.8447, 0.081, 0.7704], ["O", 0.7448, 0.3707, 0.5911], ["O", 0.6409, 0.0445, 0.6939], ["Sn", 0.127, 0.47, 0.7732], ["Ga", 0.4695, 0.0494, 0.3059], ["Ga", 0.5153, 0.7295, 0.6013], ["Ga", 0.003, 0.105, 0.7414], ["O", 0.9391, 0.0245, 0.6756], ["Ga", 0.0805, 0.5603, 0.5287], ["Sn", 0.2957, 0.4352, 0.6124], ["O", 0.8402, 0.0699, 0.4841], ["O", 0.3486, 0.2071, 0.7117], ["O", 0.3593, 0.3483, 0.4772], ["Sn", 0.8063, 0.8635, 0.3189], ["O", 0.6517, 0.082, 0.8187], ["Sn", 0.7363, 0.3132, 0.515], ["Ga", 0.9443, 0.6531, 0.3326], ["O", 0.1759, 0.6429, 0.8049], ["O", 0.4197, 0.5938, 0.439], ["O", 0.8004, 0.9196, 0.5766], ["O", 0.1169, 0.5232, 0.6988], ["O", 0.5392, 0.8311, 0.3974], ["O", 0.3552, 0.7984, 0.7065], ["O", 0.083, 0.3038, 0.6357], ["Ga", 0.8557, 0.7204, 0.7966], ["O", 0.1455, 0.9852, 0.4187], ["O", 0.9523, 0.1349, 0.3908], ["Sn", 0.8604, 0.658, 0.4656], ["O", 0.4066, 0.868, 0.3079], ["O", 0.0257, 0.0036, 0.323], ["O", 0.9157, 0.3634, 0.7861], ["O", 0.2039, 0.3649, 0.5437], ["O", 0.7239, 0.2099, 0.4493], ["Sn", 0.9849, 0.862, 0.6894], ["Sn", 0.2354, 0.1938, 0.5284], ["O", 0.3508, 0.2869, 0.597], ["O", 0.249, 0.6053, 0.5043], ["O", 0.5126, 0.3506, 0.2848], ["Ga", 0.2272, 0.435, 0.3597], ["O", 0.3211, 0.5082, 0.7953], ["Sn", 0.5214, 0.6464, 0.8196], ["Sn", 0.5906, 0.4079, 0.8316], ["Ga", 0.2731, 0.4554, 0.4782], ["O", 0.3067, 0.6153, 0.3368], ["Ga", 0.5349, 0.8557, 0.7076], ["O", 0.8569, 0.7274, 0.2898], ["O", 0.8378, 0.0303, 0.8888], ["O", 0.402, 0.2706, 0.8079], ["O", 0.1299, 0.8178, 0.3174], ["O", 0.7856, 0.5378, 0.8128], ["Ga", 0.5343, 0.4276, 0.4589], ["O", 0.581, 0.3656, 0.5199], ["O", 0.5405, 0.3261, 0.4035], ["O", 0.9493, 0.7844, 0.6208], ["O", 0.955, 0.7167, 0.3989], ["O", 0.0634, 0.9857, 0.7507], ["Sn", 0.1849, 0.8054, 0.7749], ["O", 0.8326, 0.2937, 0.6798], ["O", 0.5106, 0.5692, 0.5794], ["O", 0.2525, 0.7771, 0.41], ["O", 0.1084, 0.7768, 0.7012], ["O", 0.0882, 0.3323, 0.3082], ["O", 0.5496, 0.5246, 0.7623], ["O", 0.9488, 0.8587, 0.4911], ["O", 0.5447, 0.9024, 0.5885], ["O", 0.613, 0.7348, 0.3042], ["O", 0.796, 0.6483, 0.543], ["Ga", 0.9664, 0.3957, 0.3088], ["O", 0.7313, 0.5046, 0.2263], ["O", 0.2991, 0.3289, 0.3567], ["O", 0.0271, 0.7809, 0.8146], ["O", 0.6765, 0.3112, 0.8639], ["O", 0.8504, 0.3284, 0.2544], ["O", 0.6062, 0.2506, 0.7511], ["O", 0.3714, 0.4537, 0.6839], ["O", 0.7797, 0.4737, 0.3331], ["Sn", 0.9607, 0.0034, 0.4418], ["O", 0.3275, 0.6274, 0.6157], ["O", 0.5897, 0.7436, 0.67], ["Sn", 0.9404, 0.2607, 0.444], ["O", 0.5834, 0.8159, 0.4966], ["O", 0.5309, 0.5187, 0.8701], ["Ga", 0.9091, 0.8456, 0.5629], ["Ga", 0.6238, 0.7465, 0.4353], ["Sn", 0.4101, 0.9874, 0.5647], ["O", 0.9889, 0.4699, 0.8867], ["O", 0.5358, 0.1399, 0.2396], ["Ga", 0.4465, 0.2706, 0.6517], ["Ga", 0.9988, 0.4054, 0.6483], ["O", 0.372, 0.8956, 0.4934], ["Sn", 0.6795, 0.1755, 0.6281], ["O", 0.6052, 0.4575, 0.6565], ["O", 0.6067, 0.1189, 0.5445], ["Ga", 0.9903, 0.1485, 0.3197], ["O", 0.0548, 0.5788, 0.3157], ["Ga", 0.4184, 0.2775, 0.3483], ["O", 0.8166, 0.1558, 0.5859], ["Sn", 0.3375, 0.362, 0.7527], ["O", 0.7983, 0.8534, 0.4001], ["O", 0.0772, 0.057, 0.5749], ["O", 0.7419, 0.7743, 0.8254], ["Sn", 0.6881, 0.3398, 0.2692], ["Sn", 0.2135, 0.7052, 0.6516], ["Ga", 0.8542, 0.4323, 0.8418], ["Sn", 0.6462, 0.4972, 0.5797], ["O", 0.1294, 0.2864, 0.7563], ["Ga", 0.6983, 0.9798, 0.5346], ["Ga", 0.4229, 0.1431, 0.7639], ["Ga", 0.4837, 0.7626, 0.3306], ["Ga", 0.1602, 0.974, 0.3459], ["O", 0.0512, 0.696, 0.499], ["Ga", 0.6255, 0.6111, 0.6981], ["O", 0.2852, 0.045, 0.5203], ["O", 0.1, 0.1694, 0.4746], ["Sn", 0.1924, 0.8741, 0.4656], ["O", 0.8086, 0.716, 0.7232], ["O", 0.5435, 0.797, 0.872], ["O", 0.7898, 0.4607, 0.457], ["O", 0.9475, 0.3821, 0.5082], ["H", 0.5271, 0.4396, 0.2766], ["H", 0.7876, 0.6531, 0.2682], ["H", 0.5713, 0.0983, 0.216], ["H", 0.8133, 0.5317, 0.2066], ["H", 0.9511, 0.4223, 0.9192], ["H", 0.5563, 0.7793, 0.9082], ["H", 0.6403, 0.139, 0.845], ["H", 0.8848, 0.1275, 0.8852]]}, "definitions": "The barrier for holes is the channel's valence edge less the insulator's, and that for electrons is the insulator's conduction edge less the channel's. By our own rule, the glass's valence edge passes over one filled level for every 20 anions, which in oxides usually puts it 0.2 to 0.7 eV under the highest, and with nitrogen can put it further. Its conduction edge passes over up to as many empty levels that are spread over fewer than ten atoms.", "run_times": ["r²SCAN and HSE06 on the channel in our DFT code, 2 runs (3 to 12 atoms): 24 to 45 s each on 16 vCPUs (AMD EPYC, Intel Xeon).", "melt, quench and vibrations of the glass with PET-MAD, 6 runs (121 atoms): 1,995 to 3,324 s each on 4 vCPUs (AMD EPYC).", "r²SCAN relaxation of the glass in our DFT code, 6 runs (121 atoms): 168 to 764 s each on 16 vCPUs (AMD EPYC, Intel Xeon).", "levels of the glass in our DFT code, once with HSE06 and twice with dielectric-dependent PBE0, 6 runs (121 atoms): 390 to 684 s each on 16 vCPUs (AMD EPYC, Intel Xeon).", "melt and quench of the film with PET-MAD, 16 runs (144 atoms): 1,866 to 4,532 s each on 4 vCPUs (AMD EPYC).", "relaxation of the sheet on the film with PET-MAD and D3, 16 runs (180 atoms): 443 to 1,261 s each on 4 vCPUs (AMD EPYC).", "r²SCAN+rVV10 relaxation of the stack in our DFT code, 16 runs (180 atoms): 93 to 167 s each on 16 vCPUs (AMD EPYC, Intel Xeon)."]}